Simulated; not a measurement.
{"formula": "Y3Mg3Pt2Al", "space_group": "P-62m", "property": "Bader charges", "method": {"name": "r²SCAN, with Bader's analysis of the density", "program": "our DFT code", "known_error": "In our tests on over 100 crystals, our DFT code's and VASP's mean charges of an element differed by 0.01 e in the median, and by about 0.3 e at most, in perchlorates, where our DFT code's match a calculation with all the electrons."}, "notes": ["A Bader charge is not an oxidation state: in a salt it's usually smaller, and in an alloy it also counts how the atoms share the space.", "Our own script averages the atoms' charges, and gives any maximum of the density on a bond between two like atoms of a non-metal or metalloid to those atoms.", "Electrons between the atoms, as in an electride, count as an atom's unless the density has a maximum there.", "The values leave out spin–orbit coupling."], "values": {"mean_charges_e": {"Y": 1.62, "Mg": 1.38, "Pt": -2.97, "Al": -3.06}, "mean_basin_volumes_Å3": {"Y": 16.9, "Mg": 7.7, "Pt": 39.8, "Al": 44.4}}, "structure": {"cell": {"a": 7.468, "c": 4.095}, "sites": [["Y", "3f", 0.421, 0, 0], ["Mg", "3g", 0.7475, 0, 0.5], ["Pt", "2d", "1/3", "2/3", 0.5], ["Al", "1a", 0, 0, 0]], "relaxed_in": "r²SCAN", "starting_structure": "a calculated one from the Open Quantum Materials Database"}, "ground_state": {"method": "r²SCAN", "program": "our DFT code", "energy_above_hull_meV_per_atom": 68, "magnetic_order": "none"}, "run_times": {"this_property": ["Our DFT code, r²SCAN single point with Bader charges (9 atoms, 588 k-points): 28 s on 4 vCPUs (AMD EPYC)."]}}